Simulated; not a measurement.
{"formula": "ZrIr3B4", "space_group": "P6_3/m", "property": "Raman spectrum", "method": {"name": "harmonic modes at Γ, from force constants by perturbation theory in r²SCAN", "program": "The DFT code, with our own scripts for the modes and their symmetries", "known_error": "In our tests on 8 metals, half of 23 measured Raman lines were met within 2.1%, but three were 13 to 15% off."}, "notes": ["The lines' areas aren't calculated.", "The k-points can move a metal's low modes far: in our tests a denser mesh raised one by half in one metal, and made a large imaginary one real in another.", "The values leave out spin–orbit coupling."], "caution": "Some of these results are doubtful; see the notes after them.", "values": {"lines_allowed_by_symmetry": 11, "strongest_line_cm-1": null, "strongest_line_percent_of_area": null, "strongest_line_efficiency_1e-9_per_cm_per_sr": null, "total_efficiency_1e-9_per_cm_per_sr": null, "lines": [{"frequency_cm-1": 95, "symmetry": "E1g", "kinetic_energy_and_motion": "Ir 96%"}, {"frequency_cm-1": 116, "symmetry": "Ag", "kinetic_energy_and_motion": "Ir 98%"}, {"frequency_cm-1": 133, "symmetry": "E2g", "kinetic_energy_and_motion": "Ir 93%"}, {"frequency_cm-1": 165, "symmetry": "E2g", "kinetic_energy_and_motion": "Ir 89%"}, {"frequency_cm-1": 172, "symmetry": "Ag", "kinetic_energy_and_motion": "Ir 100%"}, {"frequency_cm-1": 213, "symmetry": "E2g", "kinetic_energy_and_motion": "Zr 82%, Ir 17%"}, {"frequency_cm-1": 501, "symmetry": "E1g", "kinetic_energy_and_motion": "B 96%"}, {"frequency_cm-1": 529, "symmetry": "E2g", "kinetic_energy_and_motion": "B 99%"}, {"frequency_cm-1": 530, "symmetry": "Ag", "kinetic_energy_and_motion": "B 99%"}, {"frequency_cm-1": 600, "symmetry": "Ag", "kinetic_energy_and_motion": "B 99%"}, {"frequency_cm-1": 608, "symmetry": "E2g", "kinetic_energy_and_motion": "B 98%"}], "optical_modes_by_where_symmetry_allows_them": {"Raman": "4Ag + 2E1g + 5E2g", "infrared": "3Au + 5E1u", "neither Raman nor infrared": "3Bg + 5Bu + 3E2u"}}, "structure": {"cell": {"a": 7.585, "c": 3.527}, "sites": [["Zr", "2c", "1/3", "2/3", 0.25], ["Ir", "6h", 0.3309, 0.074, 0.25], ["B", "2b", 0, 0, 0], ["B", "6h", 0.4474, 0.3967, 0.25]], "relaxed_in": "r²SCAN", "starting_structure": "a calculated one from the Materials Project"}, "ground_state": {"method": "r²SCAN", "program": "dft", "energy_above_hull_meV_per_atom": 4, "magnetic_order": "none"}, "notes_on_the_results": {"notes": ["In r²SCAN the crystal has no gap, so any laser would be in resonance.", "A separate calculation of its harmonic spectrum, by frozen waves, found no imaginary mode at its own wavevectors."]}, "run_times": {"this_property": ["r²SCAN DFPT Γ-point phonons with their ground state (16 atoms, 686 k-points): 25 min on 16 vCPUs (AMD EPYC)."]}}